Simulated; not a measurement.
{"formula": "Pd5AgGa", "space_group": "P4/mmm", "property": "relaxed structure and formation energy", "method": {"name": "r²SCAN", "program": "dft", "known_error": "On alloys and other crystals with few anions or none in our tests, it missed measured formation enthalpies by 0.05 eV per atom and volumes by 1.5% on average. Its competing phases and elements may have used any of our builds. Put on one zero, their energies agreed within 0.13 meV per atom in nine of ten, but about one magnetic run in fifty ended in another state."}, "notes": ["A learned potential took the relaxation's first steps, and DFT finished it. No distortion of lower symmetry was looked for, except any that an order of spins or orbitals brings, so the crystal may be unstable against one.", "The hull is built from a list of measured and predicted phases of these elements, in the same method. Most of those were relaxed by a learned potential and then loosely by DFT, which in a few left the potential's cell as it was.", "In our tests the cohesive energies of 22 transition metals missed by 0.4 eV per atom on average, and a compound carries its elements' errors in proportion.", "The states at the Fermi level are averaged over about 0.1 eV.", "A label such as Pd1 counts that element's sites, in the structure's order.", "The formation energy is relative to fcc Pd (ferromagnetic in r²SCAN, unlike the real metal; the moments lower that metal by about 10 meV per Pd atom), fcc Ag and α-Ga.", "Our list of phases has no other structure of this formula, so none was compared."], "structure": {"cell": {"a": 4.002, "c": 6.939}, "sites": [["Pd", "1a", 0, 0, 0], ["Pd", "4i", 0, 0.5, 0.2861], ["Ag", "1c", 0.5, 0.5, 0], ["Ga", "1b", 0, 0, 0.5]], "relaxed_in": "r²SCAN", "before_relaxation": {"source": "a calculated one from the Alexandria database", "space_group": "P4/mmm", "cell": {"a": 4.038, "c": 7.025}, "sites": [["Pd", "1a", 0, 0, 0], ["Pd", "4i", 0, 0.5, 0.2856], ["Ag", "1c", 0.5, 0.5, 0], ["Ga", "1b", 0, 0, 0.5]]}}, "values": {"formation_energy_eV_per_atom": -0.237, "energy_above_hull_meV_per_atom": 80, "cohesive_energy_eV_per_atom": 3.98, "band_gap_eV": 0.0, "states_at_fermi_level_per_eV_per_atom": 0.55, "unenhanced_sommerfeld_coefficient_mJ_per_K2_per_mol_of_atoms": 1.3, "density_g_per_cm3": 10.6, "volume_Å3_per_atom": 15.88, "magnetic_order": "none", "dimensions_of_bonding": 3, "is_polar": false, "nearest_neighbours_Å": {"Pd–Ga": 2.49, "Pd–Ag": 2.82, "Pd–Pd": 2.82}, "neighbours": {"Pd1": "8 Pd at 2.82 Å and 4 Ag at 2.83 Å [cuboctahedron]", "Pd2": "2 Ga at 2.49 Å (107° apart), 7 Pd (2 at 2.82, 4 at 2.83 and 1 at 2.97 Å) and 2 Ag at 2.82 Å", "Ag": "12 Pd (8 at 2.82 and 4 at 2.83 Å) [cuboctahedron]", "Ga": "8 Pd at 2.49 Å [cube]"}, "lowest_mixture_of_other_formulas": [{"formula": "Pd5Ga", "space_group": "Pnma", "share_of_atoms": 0.5, "formation_energy_eV_per_atom": -0.351, "structure_is_by_analogy": true}, {"formula": "PdAg", "space_group": "R-3m", "share_of_atoms": 0.286, "formation_energy_eV_per_atom": -0.076, "structure_is_from": "the Materials Project"}, {"formula": "Pd13Ga5", "space_group": "C2/m", "share_of_atoms": 0.214, "formation_energy_eV_per_atom": -0.558, "structure_is_from": "the Materials Project"}], "energy_above_that_mixture_meV_per_atom": 80}, "notes_on_the_results": {"notes": ["No lower state came from starting with parallel spins."]}, "run_times": {"relaxation_and_ground_state": ["The learned potential PET-MAD, first guess at the structure, which DFT may not use (7 atoms): 17 s on 4 vCPUs (AMD EPYC).", "r²SCAN single point, 5 runs (7 atoms): from 7 s (294 k-points, light settings) to 10 s (294 k-points, spin-polarised, light settings) on 4 vCPUs (AMD EPYC), summing to 42 s.", "r²SCAN relaxation (7 atoms, 384 k-points, 8 steps): 13 s on 4 vCPUs (AMD EPYC).", "r²SCAN single point with band energies (7 atoms, 384 k-points, bands at 193 k-points): 16 s on 4 vCPUs (AMD EPYC).", "Together these used 5.9 vCPU-minutes."]}}